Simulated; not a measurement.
{"formula": "Rb2KSbSe4", "space_group": "I-42m", "property": "effective masses", "method": {"name": "r²SCAN+rVV10 without spin–orbit coupling or phonons, as the bare bands' conductivity masses, averaged over each edge's carriers at 300 K", "program": "The DFT code and BoltzTraP2 26.3.1", "known_error": "In our tests against HSE06 with spin–orbit coupling, r²SCAN's mean masses were 8% off for the electrons of 12 semiconductors and 13% off for the holes of nine, which were mostly too light."}, "notes": ["A carrier's mass is the harmonic mean over directions.", "The distance to the next band is the least at one k-point, among the states within 0.1 eV of the edge.", "Spin–orbit coupling on its heavy atoms can change the masses markedly.", "Spin–orbit coupling splits a degenerate valence top, and can make the holes' density-of-states mass lighter.", "Coordinates of k are in the reciprocal axes of the conventional cell.", "The remaining notes are on the crystal's structure and ground state.", "The gap in r²SCAN+rVV10 is typically 20 to 30% too narrow, by our tests."], "values": {"electron_mass_mₑ": 0.79, "electron_masses_by_direction_mₑ": {"in the ab plane": 0.78, "along c": 0.82}, "electron_density_of_states_mass_mₑ": 0.74, "effective_density_of_conduction_states_at_300_K_per_cm3": 1.6e+19, "conduction_bottom_at": "zone-boundary point k = (1, 0, 0)", "distance_to_the_next_conduction_band_eV": 1.99, "hole_mass_mₑ": 1.8, "hole_masses_by_direction_mₑ": {"in the ab plane": 2.0, "along c": 1.5}, "hole_density_of_states_mass_mₑ": 2.7, "effective_density_of_valence_states_at_300_K_per_cm3": 1.1e+20, "valence_top_at": "zone-boundary point k = (1, 0, 0)", "distance_to_the_next_valence_band_eV": 0.0}, "structure": {"cell": {"a": 8.217, "c": 7.946}, "sites": [["Rb", "4c", 0, 0.5, 0], ["K", "2a", 0, 0, 0], ["Sb", "2b", 0, 0, 0.5], ["Se", "8i", 0.175, 0.175, 0.3157]], "relaxed_in": "r²SCAN+rVV10", "starting_structure": "a calculated one from the Alexandria database"}, "ground_state": {"method": "r²SCAN+rVV10", "program": "dft", "energy_above_hull_meV_per_atom": 8, "magnetic_order": "none"}, "notes_on_the_results": {"notes": ["Two bands meet at the valence top, to within 5 meV."]}, "run_times": {"this_property": ["r²SCAN+rVV10 single point with band energies, 2 runs (8 atoms, 32 k-points): 18 s (bands at 27 k-points) and 27 s (bands at 71 k-points) on 4 vCPUs (Intel Xeon).", "r²SCAN+rVV10 single point with band energies, 3 runs (8 atoms, 32 k-points): from 17 s to 26 s (both of those: bands at 320 k-points) on 16 vCPUs (Intel Xeon), summing to 61 s.", "BoltzTraP2, band interpolation and Boltzmann transport (8 atoms, 4 bands, 191 irreducible k-points): 3 s on 4 vCPUs (AMD EPYC).", "Together these used 19 vCPU-minutes."]}}